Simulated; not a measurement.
{"formula": "C6H12N2O2S", "space_group": "P-1", "property": "Bader charges", "method": {"name": "r²SCAN+rVV10, with Bader's analysis of the density", "program": "our DFT code", "known_error": "In our tests on over 100 crystals, our DFT code's and VASP's mean charges of an element differed by 0.01 e in the median, and by about 0.3 e at most, in perchlorates, where our DFT code's match a calculation with all the electrons."}, "notes": ["Sites are numbered by element in the order of the structure's list, and are given only where an element's atoms differ by 0.05 e or more.", "A Bader charge is not an oxidation state: in a salt it's usually smaller, and in an alloy it also counts how the atoms share the space.", "Our own script averages the atoms' charges, and gives any maximum of the density on a bond between two like atoms of a non-metal or metalloid to those atoms.", "The remaining notes are on the crystal's structure and ground state.", "In a crystal of molecules, the gap in r²SCAN+rVV10 was typically 35 to 45% narrower than by G₀W₀ in our tests."], "structure": {"cell": {"a": 5.097, "b": 8.601, "c": 9.226, "alpha": 74.2, "beta": 88.4, "gamma": 78.38}, "sites": [["C", "2i", 0.1291, 0.2112, 0.2032], ["C", "2i", 0.1325, 0.2741, 0.4543], ["C", "2i", 0.2223, 0.1461, 0.3674], ["C", "2i", 0.2477, 0.0954, 0.1096], ["C", "2i", 0.2496, 0.2175, 0.6132], ["C", "2i", 0.2589, 0.4679, 0.2232], ["H", "2i", 0.1462, 0.0345, 0.4193], ["H", "2i", 0.1867, 0.9772, 0.1535], ["H", "2i", 0.1757, 0.1481, -0.0075], ["H", "2i", 0.223, 0.7177, 0.9042], ["H", "2i", 0.1871, 0.1036, 0.6737], ["H", "2i", 0.1779, 0.3106, 0.6729], ["H", "2i", 0.2283, 0.6815, 0.632], ["H", "2i", 0.2421, 0.5081, 0.4289], ["H", "2i", 0.2748, 0.396, 0.0335], ["H", "2i", 0.4411, 0.1144, 0.3718], ["H", "2i", 0.4661, 0.0745, 0.1136], ["H", "2i", 0.4674, 0.1977, 0.6121], ["O", "2i", 0.152, 0.6901, 0.5336], ["O", "2i", 0.1567, 0.7653, 0.7984], ["N", "2i", 0.2106, 0.3692, 0.1413], ["N", "2i", 0.2255, 0.4236, 0.3724], ["S", "2i", 0.3642, 0.6463, 0.1409]], "relaxed_in": "r²SCAN+rVV10", "starting_structure": "a measured one from the Crystallography Open Database"}, "values": {"mean_charges_e": {"C": 0.43, "H": 0.21, "O": -1.17, "N": -1.28, "S": -0.15}, "charges_of_unlike_sites_e": {"C1": 0.87, "C2": 0.86, "C3": 0.0, "C4": -0.04, "C5": -0.02, "C6": 0.88, "H1": 0.04, "H2": 0.05, "H3": 0.04, "H4": 0.59, "H5": 0.03, "H6": 0.04, "H7": 0.61, "H8": 0.49, "H9": 0.47, "H10": 0.05, "H11": 0.03, "H12": 0.06}, "mean_basin_volumes_Å3": {"C": 7.2, "H": 5.1, "O": 15.4, "N": 12.3, "S": 30.4}}, "ground_state": {"method": "r²SCAN+rVV10", "program": "our DFT code", "energy_above_hull_meV_per_atom": 117, "magnetic_order": "none"}, "notes_on_the_results": {"notes": ["The remaining notes are on the crystal's structure and ground state.", "Its volume ends 7% smaller than in the measured structure from which it began. The calculation leaves out thermal and zero-point expansion."]}, "run_times": {"this_property": ["Our DFT code, r²SCAN+rVV10 single point with Bader charges (46 atoms, 108 k-points): 22 s on 16 vCPUs (AMD EPYC)."]}}